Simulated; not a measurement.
{"formula": "Zn7Ga", "space_group": "Fm-3m", "property": "electric field gradients and quadrupole couplings", "method": {"name": "r²SCAN", "program": "dft", "known_error": "In our tests on 74 crystals, 83 quadrupole couplings of various elements lay typically 10% from the measured ones, and within 25% four times in five, though small ones can be far off."}, "notes": ["Vzz at other sites: Ga 0 by symmetry."], "caution": "Some of these results are doubtful; see the notes after them.", "values": {"sites": null}, "structure": {"cell": {"a": 7.78}, "sites": [["Zn", "4a", 0, 0, 0], ["Zn", "24d", 0, 0.25, 0.25], ["Ga", "4b", 0.5, 0.5, 0.5]], "relaxed_in": "r²SCAN", "starting_structure": "a calculated one from the Alexandria database"}, "ground_state": {"method": "r²SCAN", "program": "dft", "energy_above_hull_meV_per_atom": 49, "magnetic_order": "none"}, "notes_on_the_results": {"notes": ["The gradients are for atoms at rest. Vzz is the tensor's principal value of largest size, in 10²¹ V/m², and η its asymmetry. C_Q is the size of eQVzz/h, for ⁶⁷Zn, which has spin 5/2 and Q = +122 mb (Stone, IAEA, INDC(NDS)-0833, 2021). A site's number counts its element's sites in the structure's order. None is given as a value, since a gradient at Zn didn't settle.", "Zn1 has no gradient.", "The gradient at Zn2 didn't settle, since its Vzz of about −0.43 changes by 0.12 on a coarser mesh of k-points.", "At another element's site that isn't called unsure, a coarser mesh of k-points may change the gradient by up to a quarter, or by 0.04 × 10²¹ V/m² where it is small."]}, "run_times": {"this_property": ["r²SCAN single point with electric field gradients, 2 runs (8 atoms): 18 s (12×12×12 k-mesh) and 23 s (15×15×15 k-mesh) on 4 vCPUs (Intel Xeon)."]}}